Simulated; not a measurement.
{"material": "amorphous B₀.₉Mg₀.₁O₁.₄₅ on GaN", "family": "amorphous insulators on GaN and silicon carbide", "design": {"channel": "GaN", "host": "B", "guest": "Mg", "share": 0.1, "nitrogen": 0}, "what": "one periodic stack of amorphous B₀.₉Mg₀.₁O₁.₄₅ and GaN(0001), with two interfaces", "formula": "Ga120Mg6B52H18N120O93", "method": "Quenched from the melt with the learned potential PET-MAD, and partly relaxed in r²SCAN with the channel's inner planes held. The barriers use this stack's line-up, HSE06 edges for the channel, and dielectric-dependent PBE0 edges for the vibrating glass. The channel is two mirrored halves, whose backs are capped with hydrogen and face each other across a gap.", "check_against_measurements": {"summary": "Barriers for holes were compared with 18 photoemission values from three groups, mostly of simple oxides on GaN. A change of insulator within one group's values was 0.63 eV off, against 1.03 eV for predicting no change, but among the metal oxides alone it was hardly better than predicting no change. Barriers for electrons failed the same check (1.6 eV off, no better than no change), and oxynitrides, the interface's own dipole and the other properties are unchecked.", "properties": {"barrier for holes": {"bar": "missed, with an error in a change of 0.63 eV, where 0.5 was allowed and predicting no change gives 1.03", "least_change_taken_as_resolved": "0.65 eV"}}, "failed": {"barrier for electrons": "an error in a change of 1.63 eV, against a bar of 0.50 and 1.60 for predicting no change"}}, "known_limit": "Against 12 measured cases on GaN and SiC, ten of this method's conduction edges were within about 0.8 eV, as often high as low. MgO's was about 3 eV too low, and that of an oxide of Al and Ti 1.5 eV too high. So a change in the barrier for electrons between insulators was no better than predicting none.", "caveats": ["By our own rule, a cell is partly crystallised if its cations' strongest Bragg peak is over half a perfect crystal's. Glassy ones have 0.15 to 0.4 of it, and some lie between.", "The hybrid's gaps of these glasses can miss those of real films by about 2 eV either way. Silica's is 9.9 eV against a measured 8.9 (Afanas'ev and Stesmans, 2000), and MgO's barriers on GaN are 2.3 eV for holes and 0.1 for electrons, against a measured 1.2 and 2.8 (Supardan and colleagues, 2019)."], "quench_ps": 13.8, "partly_crystallised": false, "strongest_bragg_peak_of_the_cations": 0.126, "barriers_ev": {"electrons": 4.506, "holes": 1.887}, "r2scan_gap_at_one_k_point_ev": 1.521, "largest_force_left_ev_angstrom": 0.19, "structure_from_learned_potential": {"lattice_angstrom": [[9.567, 5.524, 0.0], [-9.567, 5.524, 0.0], [0.0, 0.0, 49.587]], "sites_fractional": [["Ga", 0.0023, 0.4983, 0.5652], ["Ga", 0.1681, 0.8269, 0.566], ["Ga", 0.0022, 0.9976, 0.567], ["Ga", 0.1705, 0.3354, 0.5667], ["Ga", 0.3304, 0.6626, 0.565], ["Ga", 0.3325, 0.1651, 0.5607], ["Ga", 0.495, 0.4971, 0.5661], ["Ga", 0.6681, 0.8288, 0.5651], ["Ga", 0.5032, 0.0024, 0.5653], ["Ga", 0.6715, 0.3402, 0.5666], ["Ga", 0.8298, 0.665, 0.5633], ["Ga", 0.8319, 0.1664, 0.5685], ["N", 0.1664, 0.6639, 0.5516], ["N", 0.3329, 0.9982, 0.5529], ["N", 0.1655, 0.1645, 0.553], ["N", 0.3327, 0.5004, 0.5519], ["N", 0.5018, 0.8333, 0.5536], ["N", 0.5006, 0.3314, 0.5532], ["N", 0.662, 0.6601, 0.5518], ["N", 0.8357, 0.0008, 0.5544], ["N", 0.6691, 0.1718, 0.5537], ["N", 0.8371, 0.502, 0.5522], ["N", 0.0018, 0.8304, 0.5534], ["N", 0.9999, 0.3283, 0.554], ["Ga", 0.1664, 0.6659, 0.513], ["Ga", 0.3332, 0.9986, 0.5129], ["Ga", 0.1651, 0.1666, 0.5131], ["Ga", 0.333, 0.5002, 0.5132], ["Ga", 0.5002, 0.8328, 0.5137], ["Ga", 0.5016, 0.3345, 0.5131], ["Ga", 0.6655, 0.6656, 0.5129], ["Ga", 0.8339, 0.001, 0.5143], ["Ga", 0.668, 0.168, 0.514], ["Ga", 0.8344, 0.5002, 0.5131], ["Ga", 0.0007, 0.8332, 0.5136], ["Ga", 0.9998, 0.3321, 0.5142], ["N", 0.0, 0.5, 0.5005], ["N", 0.1667, 0.8333, 0.5005], ["N", 0.0, 0.0, 0.5005], ["N", 0.1667, 0.3333, 0.5005], ["N", 0.3333, 0.6667, 0.5005], ["N", 0.3333, 0.1667, 0.5005], ["N", 0.5, 0.5, 0.5005], ["N", 0.6667, 0.8333, 0.5005], ["N", 0.5, 0.0, 0.5005], ["N", 0.6667, 0.3333, 0.5005], ["N", 0.8333, 0.6667, 0.5005], ["N", 0.8333, 0.1667, 0.5005], ["Ga", 0.0, 0.5, 0.4611], ["Ga", 0.1667, 0.8333, 0.4611], ["Ga", 0.0, 0.0, 0.4611], ["Ga", 0.1667, 0.3333, 0.4611], ["Ga", 0.3333, 0.6667, 0.4611], ["Ga", 0.3333, 0.1667, 0.4611], ["Ga", 0.5, 0.5, 0.4611], ["Ga", 0.6667, 0.8333, 0.4611], ["Ga", 0.5, 0.0, 0.4611], ["Ga", 0.6667, 0.3333, 0.4611], ["Ga", 0.8333, 0.6667, 0.4611], ["Ga", 0.8333, 0.1667, 0.4611], ["N", 0.1667, 0.6667, 0.4482], ["N", 0.3333, 1.0, 0.4482], ["N", 0.1667, 0.1667, 0.4482], ["N", 0.3333, 0.5, 0.4482], ["N", 0.5, 0.8333, 0.4482], ["N", 0.5, 0.3333, 0.4482], ["N", 0.6667, 0.6667, 0.4482], ["N", 0.8333, 1.0, 0.4482], ["N", 0.6667, 0.1667, 0.4482], ["N", 0.8333, 0.5, 0.4482], ["N", 0.0, 0.8333, 0.4482], ["N", 1.0, 0.3333, 0.4482], ["Ga", 0.1667, 0.6667, 0.4087], ["Ga", 0.3333, 1.0, 0.4087], ["Ga", 0.1667, 0.1667, 0.4087], ["Ga", 0.3333, 0.5, 0.4087], ["Ga", 0.5, 0.8333, 0.4087], ["Ga", 0.5, 0.3333, 0.4087], ["Ga", 0.6667, 0.6667, 0.4087], ["Ga", 0.8333, 1.0, 0.4087], ["Ga", 0.6667, 0.1667, 0.4087], ["Ga", 0.8333, 0.5, 0.4087], ["Ga", 0.0, 0.8333, 0.4087], ["Ga", 1.0, 0.3333, 0.4087], ["N", 0.0, 0.5, 0.3958], ["N", 0.1667, 0.8333, 0.3958], ["N", 0.0, 0.0, 0.3958], ["N", 0.1667, 0.3333, 0.3958], ["N", 0.3333, 0.6667, 0.3958], ["N", 0.3333, 0.1667, 0.3958], ["N", 0.5, 0.5, 0.3958], ["N", 0.6667, 0.8333, 0.3958], ["N", 0.5, 0.0, 0.3958], ["N", 0.6667, 0.3333, 0.3958], ["N", 0.8333, 0.6667, 0.3958], ["N", 0.8333, 0.1667, 0.3958], ["Ga", 0.0, 0.5, 0.3563], ["Ga", 0.1667, 0.8333, 0.3563], ["Ga", 0.0, 0.0, 0.3563], ["Ga", 0.1667, 0.3333, 0.3563], ["Ga", 0.3333, 0.6667, 0.3563], ["Ga", 0.3333, 0.1667, 0.3563], ["Ga", 0.5, 0.5, 0.3563], ["Ga", 0.6667, 0.8333, 0.3563], ["Ga", 0.5, 0.0, 0.3563], ["Ga", 0.6667, 0.3333, 0.3563], ["Ga", 0.8333, 0.6667, 0.3563], ["Ga", 0.8333, 0.1667, 0.3563], ["N", 0.1667, 0.6667, 0.3434], ["N", 0.3333, 1.0, 0.3434], ["N", 0.1667, 0.1667, 0.3434], ["N", 0.3333, 0.5, 0.3434], ["N", 0.5, 0.8333, 0.3434], ["N", 0.5, 0.3333, 0.3434], ["N", 0.6667, 0.6667, 0.3434], ["N", 0.8333, 1.0, 0.3434], ["N", 0.6667, 0.1667, 0.3434], ["N", 0.8333, 0.5, 0.3434], ["N", 0.0, 0.8333, 0.3434], ["N", 1.0, 0.3333, 0.3434], ["H", 0.3333, 1.0, 0.3228], ["H", 0.1667, 0.1667, 0.3228], ["H", 0.3333, 0.5, 0.3228], ["H", 0.5, 0.8333, 0.3228], ["H", 0.6667, 0.6667, 0.3228], ["H", 0.6667, 0.1667, 0.3228], ["H", 0.8333, 0.5, 0.3228], ["H", 0.0, 0.8333, 0.3228], ["H", 1.0, 0.3333, 0.3228], ["Ga", 0.0037, 0.499, 0.9995], ["Ga", 0.1706, 0.8335, 0.9998], ["Ga", 0.0059, 0.0048, 0.998], ["Ga", 0.1663, 0.3295, 0.9996], ["Ga", 0.3314, 0.666, 0.0059], ["Ga", 0.3282, 0.1664, 0.0026], ["Ga", 0.5034, 0.5033, 0.9995], ["Ga", 0.6642, 0.8273, 0.9994], ["Ga", 0.4952, 0.0006, 0.0006], ["Ga", 0.6671, 0.3303, 0.0011], ["Ga", 0.8352, 0.6663, 0.9984], ["Ga", 0.8316, 0.1671, 0.0003], ["N", 0.1653, 0.6656, 0.0141], ["N", 0.3318, 0.0012, 0.0143], ["N", 0.1644, 0.1667, 0.015], ["N", 0.3332, 0.4991, 0.0125], ["N", 0.4992, 0.8348, 0.0126], ["N", 0.5014, 0.3345, 0.0124], ["N", 0.6713, 0.6664, 0.0137], ["N", 0.8324, 0.9982, 0.0108], ["N", 0.6641, 0.1622, 0.0137], ["N", 0.8353, 0.4983, 0.012], ["N", 0.0029, 0.835, 0.0113], ["N", 0.0008, 0.3318, 0.0129], ["Ga", 0.165, 0.6666, 0.0533], ["Ga", 0.3328, 0.9999, 0.0529], ["Ga", 0.1656, 0.1661, 0.0531], ["Ga", 0.3332, 0.498, 0.0527], ["Ga", 0.5016, 0.835, 0.0528], ["Ga", 0.5005, 0.3338, 0.0522], ["Ga", 0.668, 0.6667, 0.0523], ["Ga", 0.8341, 0.9999, 0.0513], ["Ga", 0.6667, 0.1661, 0.0527], ["Ga", 0.834, 0.5005, 0.0518], ["Ga", 0.0003, 0.8341, 0.0513], ["Ga", 0.0005, 0.3333, 0.0521], ["N", 0.0, 0.5, 0.0653], ["N", 0.1667, 0.8333, 0.0653], ["N", 0.0, 0.0, 0.0653], ["N", 0.1667, 0.3333, 0.0653], ["N", 0.3333, 0.6667, 0.0653], ["N", 0.3333, 0.1667, 0.0653], ["N", 0.5, 0.5, 0.0653], ["N", 0.6667, 0.8333, 0.0653], ["N", 0.5, 0.0, 0.0653], ["N", 0.6667, 0.3333, 0.0653], ["N", 0.8333, 0.6667, 0.0653], ["N", 0.8333, 0.1667, 0.0653], ["Ga", 0.0, 0.5, 0.1048], ["Ga", 0.1667, 0.8333, 0.1048], ["Ga", 0.0, 0.0, 0.1048], ["Ga", 0.1667, 0.3333, 0.1048], ["Ga", 0.3333, 0.6667, 0.1048], ["Ga", 0.3333, 0.1667, 0.1048], ["Ga", 0.5, 0.5, 0.1048], ["Ga", 0.6667, 0.8333, 0.1048], ["Ga", 0.5, 0.0, 0.1048], ["Ga", 0.6667, 0.3333, 0.1048], ["Ga", 0.8333, 0.6667, 0.1048], ["Ga", 0.8333, 0.1667, 0.1048], ["N", 0.1667, 0.6667, 0.1177], ["N", 0.3333, 1.0, 0.1177], ["N", 0.1667, 0.1667, 0.1177], ["N", 0.3333, 0.5, 0.1177], ["N", 0.5, 0.8333, 0.1177], ["N", 0.5, 0.3333, 0.1177], ["N", 0.6667, 0.6667, 0.1177], ["N", 0.8333, 1.0, 0.1177], ["N", 0.6667, 0.1667, 0.1177], ["N", 0.8333, 0.5, 0.1177], ["N", 0.0, 0.8333, 0.1177], ["N", 1.0, 0.3333, 0.1177], ["Ga", 0.1667, 0.6667, 0.1571], ["Ga", 0.3333, 1.0, 0.1571], ["Ga", 0.1667, 0.1667, 0.1571], ["Ga", 0.3333, 0.5, 0.1571], ["Ga", 0.5, 0.8333, 0.1571], ["Ga", 0.5, 0.3333, 0.1571], ["Ga", 0.6667, 0.6667, 0.1571], ["Ga", 0.8333, 1.0, 0.1571], ["Ga", 0.6667, 0.1667, 0.1571], ["Ga", 0.8333, 0.5, 0.1571], ["Ga", 0.0, 0.8333, 0.1571], ["Ga", 1.0, 0.3333, 0.1571], ["N", 0.0, 0.5, 0.17], ["N", 0.1667, 0.8333, 0.17], ["N", 0.0, 0.0, 0.17], ["N", 0.1667, 0.3333, 0.17], ["N", 0.3333, 0.6667, 0.17], ["N", 0.3333, 0.1667, 0.17], ["N", 0.5, 0.5, 0.17], ["N", 0.6667, 0.8333, 0.17], ["N", 0.5, 0.0, 0.17], ["N", 0.6667, 0.3333, 0.17], ["N", 0.8333, 0.6667, 0.17], ["N", 0.8333, 0.1667, 0.17], ["Ga", 0.0, 0.5, 0.2095], ["Ga", 0.1667, 0.8333, 0.2095], ["Ga", 0.0, 0.0, 0.2095], ["Ga", 0.1667, 0.3333, 0.2095], ["Ga", 0.3333, 0.6667, 0.2095], ["Ga", 0.3333, 0.1667, 0.2095], ["Ga", 0.5, 0.5, 0.2095], ["Ga", 0.6667, 0.8333, 0.2095], ["Ga", 0.5, 0.0, 0.2095], ["Ga", 0.6667, 0.3333, 0.2095], ["Ga", 0.8333, 0.6667, 0.2095], ["Ga", 0.8333, 0.1667, 0.2095], ["N", 0.1667, 0.6667, 0.2224], ["N", 0.3333, 1.0, 0.2224], ["N", 0.1667, 0.1667, 0.2224], ["N", 0.3333, 0.5, 0.2224], ["N", 0.5, 0.8333, 0.2224], ["N", 0.5, 0.3333, 0.2224], ["N", 0.6667, 0.6667, 0.2224], ["N", 0.8333, 1.0, 0.2224], ["N", 0.6667, 0.1667, 0.2224], ["N", 0.8333, 0.5, 0.2224], ["N", 0.0, 0.8333, 0.2224], ["N", 1.0, 0.3333, 0.2224], ["H", 0.3333, 1.0, 0.243], ["H", 0.1667, 0.1667, 0.243], ["H", 0.3333, 0.5, 0.243], ["H", 0.5, 0.8333, 0.243], ["H", 0.6667, 0.6667, 0.243], ["H", 0.6667, 0.1667, 0.243], ["H", 0.8333, 0.5, 0.243], ["H", 0.0, 0.8333, 0.243], ["H", 1.0, 0.3333, 0.243], ["B", 0.3006, 0.2408, 0.9096], ["B", 0.7772, 0.957, 0.8665], ["O", 0.5039, 0.0192, 0.6018], ["O", 0.838, 0.7195, 0.7818], ["O", 0.9043, 0.6986, 0.9149], ["O", 0.0541, 0.5127, 0.9642], ["O", 0.9622, 0.3394, 0.6779], ["B", 0.6151, 0.6624, 0.9535], ["Mg", 0.3229, 0.6221, 0.6482], ["Mg", 0.495, 0.6979, 0.6978], ["O", 0.8865, 0.1166, 0.7955], ["O", 0.572, 0.3512, 0.8728], ["B", 0.3336, 0.921, 0.952], ["O", 0.4409, 0.2626, 0.9148], ["O", 0.3866, 0.8403, 0.6341], ["B", 0.4597, 0.3114, 0.8876], ["B", 0.8777, 0.5698, 0.7462], ["O", 0.6691, 0.1225, 0.6884], ["O", 0.6993, 0.6727, 0.9321], ["B", 0.0768, 0.3077, 0.8358], ["B", 0.5982, 0.9883, 0.6989], ["B", 0.509, 0.9502, 0.6237], ["O", 0.0684, 0.3038, 0.8631], ["O", 0.0863, 0.5293, 0.647], ["O", 0.0856, 0.7525, 0.8846], ["B", 0.7464, 0.6751, 0.7243], ["B", 0.143, 0.8832, 0.874], ["O", 0.259, 0.1512, 0.7633], ["O", 0.4996, 0.6358, 0.6617], ["O", 0.8594, 0.3931, 0.9348], ["O", 0.6347, 0.8937, 0.6921], ["B", 0.3069, 0.3111, 0.8202], ["B", 0.4483, 0.4931, 0.6607], ["B", 0.5588, 0.9533, 0.8739], ["O", 0.6661, 0.2895, 0.9637], ["O", 0.018, 0.4958, 0.6014], ["O", 0.7037, 0.4054, 0.6017], ["O", 0.802, 0.2705, 0.7884], ["B", 0.7596, 0.7545, 0.6142], ["O", 0.2731, 0.0511, 0.6724], ["B", 0.5557, 0.5163, 0.8155], ["O", 0.7282, 0.233, 0.6446], ["B", 0.222, 0.9565, 0.6959], ["O", 0.3144, 0.6703, 0.6023], ["O", 0.6389, 0.9951, 0.6354], ["B", 0.5348, 0.1164, 0.8394], ["B", 0.3248, 0.0815, 0.8158], ["O", 0.8601, 0.808, 0.7258], ["O", 0.3318, 0.4288, 0.642], ["O", 0.9152, 0.1097, 0.6647], ["O", 0.443, 0.2224, 0.6429], ["O", 0.9889, 0.6983, 0.7527], ["O", 0.6185, 0.6393, 0.8021], ["B", 0.8226, 0.6772, 0.9372], ["B", 0.7354, 0.1399, 0.6273], ["O", 0.7688, 0.5596, 0.7299], ["O", 0.6212, 0.302, 0.6774], ["B", 0.7865, 0.2939, 0.9537], ["B", 0.9598, 0.7882, 0.7667], ["O", 0.0675, 0.5775, 0.6931], ["O", 0.3276, 0.2945, 0.8834], ["O", 0.8741, 0.4539, 0.7566], ["B", 0.9565, 0.8477, 0.7045], ["O", 0.1914, 0.1845, 0.9255], ["O", 0.98, 0.0031, 0.8237], ["O", 0.5242, 0.1266, 0.7458], ["O", 0.844, 0.8809, 0.8624], ["O", 0.7678, 0.8772, 0.7994], ["Mg", 0.4758, 0.1851, 0.947], ["O", 0.4099, 0.0376, 0.827], ["O", 0.6323, 0.4801, 0.8319], ["B", 0.7733, 0.3505, 0.7723], ["O", 0.056, 0.6026, 0.9205], ["O", 0.0406, 0.8727, 0.6436], ["B", 0.3113, 0.2236, 0.7398], ["B", 0.5391, 0.3243, 0.6586], ["B", 0.8811, 0.0015, 0.8064], ["O", 0.3812, 0.4186, 0.6905], ["B", 0.295, 0.7772, 0.6112], ["O", 0.1363, 0.2803, 0.6826], ["O", 0.6902, 0.8047, 0.601], ["O", 0.2332, 0.2493, 0.7225], ["O", 0.1751, 0.2998, 0.9636], ["B", 0.5397, 0.2517, 0.7526], ["O", 0.2829, 0.9741, 0.8798], ["O", 0.0063, 0.9626, 0.6027], ["O", 0.8854, 0.7779, 0.681], ["O", 0.2316, 0.9934, 0.7973], ["O", 0.8877, 0.549, 0.6327], ["O", 0.4142, 0.4397, 0.813], ["O", 0.6297, 0.7841, 0.964], ["B", 0.092, 0.9702, 0.6229], ["B", 0.2487, 0.3156, 0.6979], ["O", 0.3244, 0.0346, 0.7181], ["O", 0.3087, 0.6728, 0.6869], ["O", 0.2214, 0.8248, 0.965], ["Mg", 0.5602, 0.4403, 0.7069], ["O", 0.4616, 0.3031, 0.7386], ["O", 0.6385, 0.8904, 0.8738], ["O", 0.4581, 0.916, 0.8936], ["B", 0.4401, 0.0352, 0.7257], ["O", 0.6131, 0.2573, 0.8338], ["B", 0.7455, 0.7467, 0.795], ["O", 0.5591, 0.4557, 0.6608], ["Mg", 0.7479, 0.9355, 0.66], ["O", 0.2145, 0.826, 0.6907], ["B", 0.8941, 0.241, 0.8015], ["O", 0.3252, 0.9593, 0.9256], ["O", 0.1794, 0.2981, 0.8224], ["O", 0.0903, 0.9393, 0.7066], ["O", 0.5269, 0.5314, 0.9635], ["O", 0.4645, 0.4751, 0.602], ["O", 0.6393, 0.334, 0.7705], ["O", 0.0459, 0.0542, 0.9621], ["O", 0.4872, 0.9494, 0.7159], ["O", 0.4633, 0.0092, 0.9636], ["O", 0.9499, 0.2012, 0.9047], ["B", 0.1781, 0.0238, 0.7752], ["B", 0.036, 0.4791, 0.674], ["B", 0.9953, 0.5214, 0.6264], ["B", 0.7896, 0.5261, 0.6134], ["O", 0.5873, 0.0583, 0.8562], ["B", 0.0131, 0.6829, 0.9073], ["B", 0.3548, 0.9454, 0.8991], ["O", 0.9811, 0.3265, 0.8209], ["O", 0.229, 0.0729, 0.6248], ["O", 0.851, 0.0972, 0.8625], ["O", 0.8649, 0.6634, 0.9624], ["B", 0.9141, 0.8114, 0.6549], ["B", 0.6024, 0.3617, 0.8453], ["Mg", 0.9932, 0.1958, 0.9404], ["B", 0.9659, 0.9348, 0.8477], ["B", 0.1863, 0.175, 0.9558], ["O", 0.8137, 0.1712, 0.6053], ["O", 0.7929, 0.6534, 0.6029], ["B", 0.2022, 0.6999, 0.6909], ["O", 0.2095, 0.3376, 0.602], ["O", 0.0475, 0.9289, 0.7671], ["O", 0.6148, 0.6347, 0.7175], ["B", 0.9571, 0.2029, 0.8783], ["O", 0.3083, 0.1688, 0.9656], ["O", 0.2085, 0.8192, 0.6019], ["O", 0.3356, 0.2047, 0.8239], ["B", 0.6751, 0.2153, 0.6703], ["B", 0.3363, 0.4116, 0.6143], ["O", 0.7952, 0.7939, 0.6408], ["B", 1.0, 0.235, 0.6746], ["O", 0.0802, 0.9283, 0.8562], ["B", 0.3106, 0.1078, 0.6481], ["B", 0.991, 0.5059, 0.9403], ["O", 0.8354, 0.2074, 0.9629]]}, "structure_after_r2scan": {"lattice_angstrom": [[9.567, 5.524, 0.0], [-9.567, 5.524, 0.0], [0.0, 0.0, 49.587]], "sites_fractional": [["Ga", 0.0021, 0.4979, 0.5651], ["Ga", 0.1672, 0.8266, 0.5656], ["Ga", 0.0016, 0.9973, 0.5668], ["Ga", 0.1704, 0.335, 0.5667], ["Ga", 0.3302, 0.6628, 0.5651], ["Ga", 0.3317, 0.1643, 0.5619], ["Ga", 0.495, 0.4972, 0.5662], ["Ga", 0.6682, 0.8285, 0.5655], ["Ga", 0.5031, 0.0027, 0.5653], ["Ga", 0.6709, 0.3391, 0.5667], ["Ga", 0.8297, 0.6645, 0.5632], ["Ga", 0.8321, 0.1653, 0.5683], ["N", 0.1663, 0.6635, 0.5514], ["N", 0.3325, 0.9982, 0.5528], ["N", 0.1655, 0.1641, 0.553], ["N", 0.3329, 0.5009, 0.5519], ["N", 0.5021, 0.8334, 0.5537], ["N", 0.4998, 0.3308, 0.5534], ["N", 0.6621, 0.6602, 0.5517], ["N", 0.8352, 0.9997, 0.554], ["N", 0.6694, 0.1715, 0.5535], ["N", 0.8367, 0.5015, 0.5521], ["N", 0.001, 0.8299, 0.5531], ["N", 0.0, 0.3281, 0.5538], ["Ga", 0.1665, 0.6659, 0.513], ["Ga", 0.3332, 0.999, 0.5131], ["Ga", 0.1654, 0.1666, 0.5134], ["Ga", 0.3331, 0.5003, 0.5133], ["Ga", 0.5003, 0.8329, 0.5139], ["Ga", 0.5012, 0.3341, 0.5135], ["Ga", 0.6654, 0.6657, 0.513], ["Ga", 0.8338, 0.0008, 0.5143], ["Ga", 0.668, 0.1681, 0.5141], ["Ga", 0.8343, 0.5002, 0.5132], ["Ga", 0.0006, 0.8332, 0.5136], ["Ga", 0.9999, 0.3321, 0.5143], ["N", 0.0, 0.5, 0.5005], ["N", 0.1667, 0.8333, 0.5005], ["N", 0.0, 0.0, 0.5005], ["N", 0.1667, 0.3333, 0.5005], ["N", 0.3333, 0.6667, 0.5005], ["N", 0.3333, 0.1667, 0.5005], ["N", 0.5, 0.5, 0.5005], ["N", 0.6667, 0.8333, 0.5005], ["N", 0.5, 0.0, 0.5005], ["N", 0.6667, 0.3333, 0.5005], ["N", 0.8333, 0.6667, 0.5005], ["N", 0.8333, 0.1667, 0.5005], ["Ga", 0.0, 0.5, 0.4611], ["Ga", 0.1667, 0.8333, 0.4611], ["Ga", 0.0, 0.0, 0.4611], ["Ga", 0.1667, 0.3333, 0.4611], ["Ga", 0.3333, 0.6667, 0.4611], ["Ga", 0.3333, 0.1667, 0.4611], ["Ga", 0.5, 0.5, 0.4611], ["Ga", 0.6667, 0.8333, 0.4611], ["Ga", 0.5, 0.0, 0.4611], ["Ga", 0.6667, 0.3333, 0.4611], ["Ga", 0.8333, 0.6667, 0.4611], ["Ga", 0.8333, 0.1667, 0.4611], ["N", 0.1667, 0.6667, 0.4482], ["N", 0.3333, 1.0, 0.4482], ["N", 0.1667, 0.1667, 0.4482], ["N", 0.3333, 0.5, 0.4482], ["N", 0.5, 0.8333, 0.4482], ["N", 0.5, 0.3333, 0.4482], ["N", 0.6667, 0.6667, 0.4482], ["N", 0.8333, 1.0, 0.4482], ["N", 0.6667, 0.1667, 0.4482], ["N", 0.8333, 0.5, 0.4482], ["N", 0.0, 0.8333, 0.4482], ["N", 1.0, 0.3333, 0.4482], ["Ga", 0.1667, 0.6667, 0.4087], ["Ga", 0.3333, 1.0, 0.4087], ["Ga", 0.1667, 0.1667, 0.4087], ["Ga", 0.3333, 0.5, 0.4087], ["Ga", 0.5, 0.8333, 0.4087], ["Ga", 0.5, 0.3333, 0.4087], ["Ga", 0.6667, 0.6667, 0.4087], ["Ga", 0.8333, 1.0, 0.4087], ["Ga", 0.6667, 0.1667, 0.4087], ["Ga", 0.8333, 0.5, 0.4087], ["Ga", 0.0, 0.8333, 0.4087], ["Ga", 1.0, 0.3333, 0.4087], ["N", 0.0, 0.5, 0.3958], ["N", 0.1667, 0.8333, 0.3958], ["N", 0.0, 0.0, 0.3958], ["N", 0.1667, 0.3333, 0.3958], ["N", 0.3333, 0.6667, 0.3958], ["N", 0.3333, 0.1667, 0.3958], ["N", 0.5, 0.5, 0.3958], ["N", 0.6667, 0.8333, 0.3958], ["N", 0.5, 0.0, 0.3958], ["N", 0.6667, 0.3333, 0.3958], ["N", 0.8333, 0.6667, 0.3958], ["N", 0.8333, 0.1667, 0.3958], ["Ga", 0.0, 0.5, 0.3563], ["Ga", 0.1667, 0.8333, 0.3563], ["Ga", 0.0, 0.0, 0.3563], ["Ga", 0.1667, 0.3333, 0.3563], ["Ga", 0.3333, 0.6667, 0.3563], ["Ga", 0.3333, 0.1667, 0.3563], ["Ga", 0.5, 0.5, 0.3563], ["Ga", 0.6667, 0.8333, 0.3563], ["Ga", 0.5, 0.0, 0.3563], ["Ga", 0.6667, 0.3333, 0.3563], ["Ga", 0.8333, 0.6667, 0.3563], ["Ga", 0.8333, 0.1667, 0.3563], ["N", 0.1667, 0.6667, 0.3434], ["N", 0.3333, 1.0, 0.3434], ["N", 0.1667, 0.1667, 0.3434], ["N", 0.3333, 0.5, 0.3434], ["N", 0.5, 0.8333, 0.3434], ["N", 0.5, 0.3333, 0.3434], ["N", 0.6667, 0.6667, 0.3434], ["N", 0.8333, 1.0, 0.3434], ["N", 0.6667, 0.1667, 0.3434], ["N", 0.8333, 0.5, 0.3434], ["N", 0.0, 0.8333, 0.3434], ["N", 1.0, 0.3333, 0.3434], ["H", 0.3333, 1.0, 0.3228], ["H", 0.1667, 0.1667, 0.3228], ["H", 0.3333, 0.5, 0.3228], ["H", 0.5, 0.8333, 0.3228], ["H", 0.6667, 0.6667, 0.3228], ["H", 0.6667, 0.1667, 0.3228], ["H", 0.8333, 0.5, 0.3228], ["H", 0.0, 0.8333, 0.3228], ["H", 1.0, 0.3333, 0.3228], ["Ga", 0.0056, 0.5035, 0.9982], ["Ga", 0.1712, 0.836, 0.9997], ["Ga", 0.0039, 0.0038, 0.9983], ["Ga", 0.166, 0.3285, 0.0011], ["Ga", 0.341, 0.6713, 0.0029], ["Ga", 0.3245, 0.1672, 0.0024], ["Ga", 0.5006, 0.5001, 0.9997], ["Ga", 0.6546, 0.8274, 0.9999], ["Ga", 0.494, 0.0061, 0.0003], ["Ga", 0.6642, 0.3335, 0.0013], ["Ga", 0.8344, 0.669, 0.9991], ["Ga", 0.8311, 0.1725, 0.999], ["N", 0.1697, 0.6669, 0.0126], ["N", 0.3303, 0.0039, 0.0143], ["N", 0.1618, 0.1658, 0.0158], ["N", 0.3336, 0.5007, 0.0126], ["N", 0.4979, 0.8427, 0.0139], ["N", 0.4991, 0.3341, 0.0132], ["N", 0.6688, 0.6681, 0.0133], ["N", 0.8283, 0.9993, 0.0096], ["N", 0.6646, 0.1665, 0.0132], ["N", 0.8364, 0.5007, 0.0116], ["N", 0.0025, 0.835, 0.0119], ["N", 0.0003, 0.3356, 0.0125], ["Ga", 0.1663, 0.6667, 0.0522], ["Ga", 0.3327, 0.0003, 0.0528], ["Ga", 0.1658, 0.1661, 0.0535], ["Ga", 0.3333, 0.4994, 0.0525], ["Ga", 0.5003, 0.8355, 0.053], ["Ga", 0.4998, 0.3334, 0.0524], ["Ga", 0.6676, 0.6667, 0.0522], ["Ga", 0.8333, 0.0002, 0.051], ["Ga", 0.6664, 0.1661, 0.0524], ["Ga", 0.8344, 0.5008, 0.0516], ["Ga", 0.0007, 0.8343, 0.0515], ["Ga", 0.9999, 0.3337, 0.0519], ["N", 0.0, 0.5, 0.0653], ["N", 0.1667, 0.8333, 0.0653], ["N", 0.0, 0.0, 0.0653], ["N", 0.1667, 0.3333, 0.0653], ["N", 0.3333, 0.6667, 0.0653], ["N", 0.3333, 0.1667, 0.0653], ["N", 0.5, 0.5, 0.0653], ["N", 0.6667, 0.8333, 0.0653], ["N", 0.5, 0.0, 0.0653], ["N", 0.6667, 0.3333, 0.0653], ["N", 0.8333, 0.6667, 0.0653], ["N", 0.8333, 0.1667, 0.0653], ["Ga", 0.0, 0.5, 0.1048], ["Ga", 0.1667, 0.8333, 0.1048], ["Ga", 0.0, 0.0, 0.1048], ["Ga", 0.1667, 0.3333, 0.1048], ["Ga", 0.3333, 0.6667, 0.1048], ["Ga", 0.3333, 0.1667, 0.1048], ["Ga", 0.5, 0.5, 0.1048], ["Ga", 0.6667, 0.8333, 0.1048], ["Ga", 0.5, 0.0, 0.1048], ["Ga", 0.6667, 0.3333, 0.1048], ["Ga", 0.8333, 0.6667, 0.1048], ["Ga", 0.8333, 0.1667, 0.1048], ["N", 0.1667, 0.6667, 0.1177], ["N", 0.3333, 1.0, 0.1177], ["N", 0.1667, 0.1667, 0.1177], ["N", 0.3333, 0.5, 0.1177], ["N", 0.5, 0.8333, 0.1177], ["N", 0.5, 0.3333, 0.1177], ["N", 0.6667, 0.6667, 0.1177], ["N", 0.8333, 1.0, 0.1177], ["N", 0.6667, 0.1667, 0.1177], ["N", 0.8333, 0.5, 0.1177], ["N", 0.0, 0.8333, 0.1177], ["N", 1.0, 0.3333, 0.1177], ["Ga", 0.1667, 0.6667, 0.1571], ["Ga", 0.3333, 1.0, 0.1571], ["Ga", 0.1667, 0.1667, 0.1571], ["Ga", 0.3333, 0.5, 0.1571], ["Ga", 0.5, 0.8333, 0.1571], ["Ga", 0.5, 0.3333, 0.1571], ["Ga", 0.6667, 0.6667, 0.1571], ["Ga", 0.8333, 1.0, 0.1571], ["Ga", 0.6667, 0.1667, 0.1571], ["Ga", 0.8333, 0.5, 0.1571], ["Ga", 0.0, 0.8333, 0.1571], ["Ga", 1.0, 0.3333, 0.1571], ["N", 0.0, 0.5, 0.17], ["N", 0.1667, 0.8333, 0.17], ["N", 0.0, 0.0, 0.17], ["N", 0.1667, 0.3333, 0.17], ["N", 0.3333, 0.6667, 0.17], ["N", 0.3333, 0.1667, 0.17], ["N", 0.5, 0.5, 0.17], ["N", 0.6667, 0.8333, 0.17], ["N", 0.5, 0.0, 0.17], ["N", 0.6667, 0.3333, 0.17], ["N", 0.8333, 0.6667, 0.17], ["N", 0.8333, 0.1667, 0.17], ["Ga", 0.0, 0.5, 0.2095], ["Ga", 0.1667, 0.8333, 0.2095], ["Ga", 0.0, 0.0, 0.2095], ["Ga", 0.1667, 0.3333, 0.2095], ["Ga", 0.3333, 0.6667, 0.2095], ["Ga", 0.3333, 0.1667, 0.2095], ["Ga", 0.5, 0.5, 0.2095], ["Ga", 0.6667, 0.8333, 0.2095], ["Ga", 0.5, 0.0, 0.2095], ["Ga", 0.6667, 0.3333, 0.2095], ["Ga", 0.8333, 0.6667, 0.2095], ["Ga", 0.8333, 0.1667, 0.2095], ["N", 0.1667, 0.6667, 0.2224], ["N", 0.3333, 1.0, 0.2224], ["N", 0.1667, 0.1667, 0.2224], ["N", 0.3333, 0.5, 0.2224], ["N", 0.5, 0.8333, 0.2224], ["N", 0.5, 0.3333, 0.2224], ["N", 0.6667, 0.6667, 0.2224], ["N", 0.8333, 1.0, 0.2224], ["N", 0.6667, 0.1667, 0.2224], ["N", 0.8333, 0.5, 0.2224], ["N", 0.0, 0.8333, 0.2224], ["N", 1.0, 0.3333, 0.2224], ["H", 0.3333, 1.0, 0.243], ["H", 0.1667, 0.1667, 0.243], ["H", 0.3333, 0.5, 0.243], ["H", 0.5, 0.8333, 0.243], ["H", 0.6667, 0.6667, 0.243], ["H", 0.6667, 0.1667, 0.243], ["H", 0.8333, 0.5, 0.243], ["H", 0.0, 0.8333, 0.243], ["H", 1.0, 0.3333, 0.243], ["B", 0.2813, 0.2524, 0.9098], ["B", 0.8066, 0.0691, 0.8792], ["O", 0.5024, 0.0213, 0.6015], ["O", 0.8031, 0.7809, 0.7716], ["O", 0.8882, 0.739, 0.9168], ["O", 0.0459, 0.5119, 0.961], ["O", 0.9684, 0.3372, 0.6779], ["B", 0.5802, 0.6491, 0.9562], ["Mg", 0.3229, 0.6296, 0.6475], ["Mg", 0.4904, 0.7085, 0.6976], ["O", 0.8474, 0.0996, 0.7982], ["O", 0.5385, 0.3977, 0.8696], ["B", 0.3341, 0.9423, 0.9524], ["O", 0.4287, 0.2896, 0.9132], ["O", 0.3835, 0.8441, 0.6338], ["B", 0.4319, 0.3384, 0.8862], ["B", 0.8724, 0.594, 0.7493], ["O", 0.665, 0.1304, 0.688], ["O", 0.6892, 0.7086, 0.9384], ["B", 0.059, 0.3421, 0.8327], ["B", 0.5956, 0.9951, 0.6977], ["B", 0.5071, 0.9527, 0.6235], ["O", 0.0784, 0.3746, 0.8593], ["O", 0.085, 0.5264, 0.6467], ["O", 0.0847, 0.8069, 0.8893], ["B", 0.747, 0.69, 0.7236], ["B", 0.1437, 0.9371, 0.8785], ["O", 0.2686, 0.1701, 0.7622], ["O", 0.5006, 0.6461, 0.6613], ["O", 0.843, 0.4162, 0.9341], ["O", 0.6341, 0.9018, 0.6911], ["B", 0.2956, 0.3686, 0.8205], ["B", 0.4445, 0.5019, 0.661], ["B", 0.5654, 0.0174, 0.8735], ["O", 0.655, 0.3036, 0.9637], ["O", 0.0179, 0.4944, 0.601], ["O", 0.703, 0.4039, 0.6016], ["O", 0.7862, 0.2611, 0.7822], ["B", 0.7609, 0.7526, 0.614], ["O", 0.2885, 0.0535, 0.67], ["B", 0.5434, 0.5594, 0.8153], ["O", 0.7343, 0.2343, 0.6434], ["B", 0.2206, 0.9615, 0.6937], ["O", 0.3144, 0.6744, 0.6021], ["O", 0.6362, 0.9941, 0.635], ["B", 0.4931, 0.1328, 0.8372], ["B", 0.2877, 0.1314, 0.8173], ["O", 0.866, 0.8226, 0.7227], ["O", 0.3316, 0.4399, 0.6415], ["O", 0.9062, 0.1073, 0.6613], ["O", 0.4429, 0.2353, 0.6408], ["O", 0.9708, 0.7244, 0.7575], ["O", 0.612, 0.6787, 0.801], ["B", 0.8101, 0.7031, 0.94], ["B", 0.7394, 0.1371, 0.6271], ["O", 0.7678, 0.5766, 0.731], ["O", 0.6259, 0.3098, 0.6743], ["B", 0.7765, 0.315, 0.9534], ["B", 0.9384, 0.8294, 0.762], ["O", 0.0627, 0.5754, 0.6924], ["O", 0.2938, 0.3056, 0.8839], ["O", 0.8772, 0.4816, 0.7599], ["B", 0.9599, 0.8528, 0.7015], ["O", 0.1765, 0.1836, 0.9261], ["O", 0.9649, 0.0848, 0.8377], ["O", 0.5169, 0.1288, 0.7441], ["O", 0.8915, 0.0097, 0.8818], ["O", 0.8142, 0.8831, 0.8145], ["Mg", 0.4695, 0.2107, 0.9455], ["O", 0.3649, 0.072, 0.8252], ["O", 0.6136, 0.4977, 0.8261], ["B", 0.7689, 0.3609, 0.77], ["O", 0.0356, 0.6386, 0.9222], ["O", 0.0445, 0.8734, 0.6429], ["B", 0.3108, 0.2337, 0.7378], ["B", 0.5391, 0.3324, 0.6575], ["B", 0.8774, 0.0245, 0.8163], ["O", 0.3724, 0.4326, 0.69], ["B", 0.293, 0.7804, 0.611], ["O", 0.134, 0.2643, 0.6789], ["O", 0.692, 0.8047, 0.6012], ["O", 0.2281, 0.2556, 0.721], ["O", 0.1593, 0.2949, 0.9652], ["B", 0.5356, 0.2563, 0.7495], ["O", 0.2879, 0.02, 0.8814], ["O", 0.0048, 0.9605, 0.6023], ["O", 0.8915, 0.7628, 0.6799], ["O", 0.171, 0.0518, 0.8022], ["O", 0.8888, 0.5493, 0.6322], ["O", 0.4014, 0.5029, 0.8176], ["O", 0.5426, 0.7363, 0.9697], ["B", 0.093, 0.9707, 0.6222], ["B", 0.2428, 0.3179, 0.6959], ["O", 0.3161, 0.0355, 0.7168], ["O", 0.3049, 0.68, 0.6857], ["O", 0.2248, 0.8368, 0.9647], ["Mg", 0.5567, 0.457, 0.706], ["O", 0.4594, 0.3078, 0.7348], ["O", 0.6658, 0.9815, 0.877], ["O", 0.4902, 0.0118, 0.8964], ["B", 0.4328, 0.0372, 0.7241], ["O", 0.5828, 0.2737, 0.8364], ["B", 0.7449, 0.7825, 0.7956], ["O", 0.5532, 0.4607, 0.6622], ["Mg", 0.7421, 0.9276, 0.659], ["O", 0.1987, 0.8236, 0.6903], ["B", 0.8636, 0.2317, 0.7997], ["O", 0.3195, 0.9912, 0.9272], ["O", 0.1627, 0.3404, 0.8179], ["O", 0.0898, 0.9566, 0.7015], ["O", 0.5197, 0.5115, 0.9631], ["O", 0.4667, 0.4808, 0.6021], ["O", 0.6363, 0.3445, 0.7665], ["O", 0.0502, 0.041, 0.9634], ["O", 0.4804, 0.9529, 0.7138], ["O", 0.4648, 0.0255, 0.9637], ["O", 0.0484, 0.3669, 0.9066], ["B", 0.1572, 0.0604, 0.775], ["B", 0.0358, 0.4763, 0.6738], ["B", 0.9955, 0.52, 0.6262], ["B", 0.7899, 0.5248, 0.6131], ["O", 0.5374, 0.0497, 0.8489], ["B", 0.0006, 0.7273, 0.9098], ["B", 0.3645, 0.002, 0.9009], ["O", 0.9432, 0.3251, 0.819], ["O", 0.2301, 0.0752, 0.6231], ["O", 0.8594, 0.2085, 0.879], ["O", 0.8545, 0.6687, 0.9628], ["B", 0.9175, 0.8044, 0.654], ["B", 0.5703, 0.3863, 0.8429], ["Mg", 0.0336, 0.3265, 0.9427], ["B", 0.9775, 0.0233, 0.8612], ["B", 0.1708, 0.1693, 0.9559], ["O", 0.8156, 0.1638, 0.6048], ["O", 0.7922, 0.6514, 0.6024], ["B", 0.195, 0.7015, 0.6901], ["O", 0.2124, 0.3383, 0.6017], ["O", 0.0403, 0.9662, 0.7623], ["O", 0.617, 0.6516, 0.7161], ["B", 0.9987, 0.3199, 0.8824], ["O", 0.3076, 0.1839, 0.9659], ["O", 0.2044, 0.8192, 0.6016], ["O", 0.3319, 0.2667, 0.8247], ["B", 0.6766, 0.2199, 0.6686], ["B", 0.3379, 0.4171, 0.6142], ["O", 0.7979, 0.7891, 0.6405], ["B", 0.9981, 0.2286, 0.6721], ["O", 0.0803, 0.9901, 0.863], ["B", 0.3154, 0.1141, 0.6461], ["B", 0.9748, 0.5288, 0.9391], ["O", 0.8352, 0.237, 0.9626]]}, "definitions": "The barrier for holes is the channel's valence edge less the insulator's, and that for electrons is the insulator's conduction edge less the channel's. By our own rule, the glass's valence edge passes over one filled level for every 20 anions, which in oxides usually puts it 0.2 to 0.7 eV under the highest, and with nitrogen can put it further. Its conduction edge passes over up to as many empty levels that are spread over fewer than ten atoms.", "run_times": ["r²SCAN and HSE06 on the channel's crystal (4 atoms): 11 s on 16 vCPUs (Intel Xeon).", "melt, quench and vibrations of the glass with PET-MAD, 6 runs (130 atoms): 1,581 to 2,892 s each on 4 vCPUs (AMD EPYC, Intel Xeon).", "r²SCAN relaxation of the glass in the DFT code, 6 runs (130 atoms): 589 to 1,254 s each on 16 vCPUs (Intel Xeon).", "levels of the glass in the DFT code, once with HSE06 and twice with dielectric-dependent PBE0, 6 runs (130 atoms): 321 to 657 s each on 16 vCPUs (Intel Xeon).", "melt and quench of the insulator on the channel with PET-MAD, 10 runs (319 atoms): 983 to 3,381 s each on 16 vCPUs (AMD EPYC, Intel Xeon).", "r²SCAN relaxation of the stack in the DFT code, 10 runs (409 atoms): 457 to 1,528 s each on 16 vCPUs (Intel Xeon)."]}